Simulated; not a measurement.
{"formula": "Rb3Pr2BiS6", "space_group": "C2/m", "property": "relaxed structure and formation energy", "method": {"name": "r²SCAN+rVV10", "program": "Our DFT code, and our DFT code for spin–orbit coupling"}, "notes": ["A learned potential took the relaxation's first steps, and DFT finished it. No distortion of lower symmetry was looked for, except any that an order of spins or orbitals brings, so the crystal may be unstable against one.", "The values with spin–orbit coupling rest on a further run, with no atom moved. All the others leave it out. In our tests on four compounds of Pb, formation energies lay 0.12 eV per atom below measured enthalpies on average without the coupling, and 0.03 below with it.", "The hull is built from a list of measured and predicted phases of these elements, in the same method. Most of those were relaxed by a learned potential and then loosely by DFT, which in a few left the potential's cell as it was.", "A label such as Rb1 counts that element's sites, in the structure's order.", "The formation energy is relative to bcc Rb, double hcp Pr, rhombohedral Bi and orthorhombic S₈.", "Our list of phases has no other structure of this formula, so none was compared.", "Pr is calculated as trivalent, with its 4f electrons held in the core, so their moment and levels are left out. Its PAW file is pslibrary's, regenerated with an added f projector that was set by agreement with VASP.", "Without spin–orbit coupling, the gap in r²SCAN+rVV10 of a compound of Pb, Bi or Po can be far wider than the real one, as it is in PbTe and Bi₂Te₃.", "With spin–orbit coupling a gap in r²SCAN+rVV10 is usually too narrow, so it needn't be nearer the real one than the gap without."], "values": {"formation_energy_eV_per_atom": -1.725, "energy_above_hull_meV_per_atom": 0, "band_gap_eV": 2.84, "gap_is_direct": false, "least_direct_gap_eV": 3.06, "density_g_per_cm3": 4.46, "volume_Å3_per_atom": 29.15, "magnetic_order_without_4f_moments": "none", "formation_energy_with_spin_orbit_eV_per_atom": -1.695, "band_gap_with_spin_orbit_eV": 2.65, "least_direct_gap_with_spin_orbit_eV": 2.67, "dimensions_of_bonding": 3, "is_polar": false, "nearest_neighbours_Å": {"Bi–S": 2.86, "Pr–S": 2.88, "Rb–S": 3.31}, "neighbours": {"Rb1": "6 S (4 at 3.32 and 2 at 3.34 Å) [RbS₆ octahedron, angles 78 to 102°]", "Rb2": "6 S (2 at 3.31, 2 at 3.32 and 2 at 3.34 Å) [RbS₆ octahedron, angles 78 to 102°]", "Pr": "6 S at 2.88 Å [PrS₆ octahedron, angles 85 to 94°]", "Bi": "6 S at 2.86 Å [BiS₆ octahedron, angles 86 to 94°]", "S1": "1 Bi at 2.86 Å, 2 Pr at 2.88 Å and 3 Rb (2 at 3.31 and 1 at 3.34 Å)", "S2": "1 Bi at 2.86 Å, 2 Pr at 2.88 Å and 3 Rb (2 at 3.32 and 1 at 3.34 Å)"}, "lowest_mixture_of_other_formulas": [{"formula": "RbPrS2", "space_group": "R-3m", "share_of_atoms": 0.667, "formation_energy_eV_per_atom": -2.118, "structure_is_from": "the Materials Project"}, {"formula": "RbBiS2", "space_group": "R-3m", "share_of_atoms": 0.333, "formation_energy_eV_per_atom": -0.934, "structure_is_from": "the Materials Project"}], "energy_above_that_mixture_meV_per_atom": -2}, "structure": {"cell": {"a": 7.275, "b": 12.602, "c": 8.006, "beta": 107.63}, "sites": [["Rb", "2a", 0, 0, 0], ["Rb", "4g", 0, 0.3341, 0], ["Pr", "4h", 0, 0.1667, 0.5], ["Bi", "2d", 0, 0.5, 0.5], ["S", "4i", 0.2364, 0, 0.7018], ["S", "8j", 0.2328, 0.3346, 0.702]], "relaxed_in": "r²SCAN+rVV10", "before_relaxation": {"source": "a calculated one from the Alexandria database", "space_group": "C2/m", "cell": {"a": 7.343, "b": 12.718, "c": 8.095, "beta": 107.59}, "sites": [["Rb", "2a", 0, 0, 0], ["Rb", "4g", 0, 0.3343, 0], ["Pr", "4h", 0, 0.1668, 0.5], ["Bi", "2d", 0, 0.5, 0.5], ["S", "4i", 0.2343, 0, 0.6989], ["S", "8j", 0.2324, 0.334, 0.6991]]}}, "notes_on_the_results": {"notes": ["Through its 6 S, Pr shares edges with 3 Pr and 3 Bi. Through its 6 S, Bi shares edges with 6 Pr. That count leaves out Rb.", "Formation energies here have false steps from one lanthanide to the next. The energy above the hull mostly cancels these steps. These calculations overstate the lanthanides' contraction. In our r²SCAN tests against measured cells, insulators' volumes were typically 2% too large with Pr or Nd and 1 to 2% too small with Dy to Tm, against 0.5% too large with Y, La or Lu.", "No moments survive from a start with parallel spins.", "The band gap is indirect, from a point near k = (0.16, 0.32, −0.25) to the zone-boundary point k = (0, 1, 0). The least direct gap lies at a point near k = (0.4, 0.39, −0.46). Here k is in the reciprocal axes of the conventional cell.", "The earlier builds can't add it with PAW files that hold 4f electrons in the core. The two runs' gaps are 2.67 eV with the coupling and 2.86 eV without it, and the gap that is given adds that change to the ground state's own."], "on_the_method": {"known_error": "On compounds with a large volume per atom in our tests, it missed measured formation enthalpies by 0.06 eV per atom and volumes by 1.7% on average. Its competing phases and elements may have used any of our builds. Put on one zero, their energies agreed within 0.13 meV per atom in nine of ten, but about one magnetic run in fifty ended in another state."}}, "run_times": {"relaxation_and_ground_state": ["The learned potential PET-OMat, first guess at the structure, which DFT may not use (12 atoms): 6 s on 4 vCPUs (AMD EPYC).", "Our DFT code, r²SCAN+rVV10 single point (12 atoms, 24 k-points, spin-polarised): 29 s on 4 vCPUs (Intel Xeon).", "Our DFT code, r²SCAN+rVV10 single point (12 atoms, 108 k-points): 11 s on 16 vCPUs (Intel Xeon).", "Our DFT code, r²SCAN+rVV10 relaxation (12 atoms, 24 k-points, 5 steps): 10 s on 16 vCPUs (Intel Xeon).", "Our DFT code, r²SCAN+rVV10 single point with band energies, 3 runs (12 atoms, 30 k-points): from 8 s (bands at 34 k-points) to 11 s (bands at 74 k-points) on 16 vCPUs (Intel Xeon), summing to 30 s.", "Our DFT code, r²SCAN+rVV10 single point with band energies (12 atoms, 3×3×3 k-mesh, bands at 13 k-points): 14 s on 4 vCPUs (Intel Xeon).", "Our DFT code, r²SCAN+rVV10+SOC single point with band energies (12 atoms, 3×3×3 k-mesh, bands at 13 k-points, with a search for the band edges over many further k-points): 1.8 min on 4 vCPUs (Intel Xeon).", "Together these used 24 vCPU-minutes."]}}